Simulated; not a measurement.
{"material": "amorphous SiO₂/largely crystalline HfO₂ with an oxide layer of 75% Sc and 25% V", "family": "dipole layers between amorphous silica and largely crystalline hafnia", "design": {"dopant": "V", "codopant": "Sc", "share": 75}, "added_cations_1e14_per_cm2": {"Sc": 5.44, "V": 1.81}, "method": "Learned potentials made this structure. NEP89 quenched the two films, and PET-MAD relaxed them, and then, with every mass set to 25 u, melted the middle of the stack at 5000 K, held it at 3200 K for 4.5 ps, cooled it to 1400 K in 9 ps and then to 100 K, and relaxed it. r²SCAN at 500 eV (PAW, Γ point, dipole correction) then relaxed it for up to 12 steps, towards 0.12 eV/Å. Atoms tagged 0 stayed where the potentials put them, and those tagged 2 moved as one body. The undoped stacks' and crystalline oxides' values were calculated beforehand in the DFT code, with the same PAW files. A threshold shift is the vacuum step of a blank, which is the same stack with a layer of HfO₂, less this stack's.", "check_against_measurements": "This method missed its check: for six elements, differences between mean shifts were 0.32 V off, where 0.25 was allowed and predicting no change gives 0.44. That supports a large change's direction, and not its size. The other quantities are unchecked. Measured with Sc alone, in other stacks: −0.05 V for a whole film of its oxide, with fixed charge taken out (Adachi et al., ECS Transactions 11(4), 157, 2007). No measured shift was compared for V.", "limits": "There is no silicon channel, gate metal or fixed charge, and the layer was put at the interface by hand. The potentials have no explicit long-range electrostatics. PET-MAD's energies favour large dipoles more than r²SCAN's do, so it probably exaggerates differences between layers. The slab's free faces can set its gap. The melt's height is fixed by an assumed volume for each oxide, which the added thickness mostly repeats.", "note": "This is one small glass. Its step scatters from glass to glass by 0.6 to 1.2 V, depending on the layer, so only the mean of many is a prediction. A state's shares are as the DFT code divides it among the atoms, and another division would give other shares.", "zero_of_the_shifts": "The blank only adds HfO₂ to HfO₂, which should shift nothing, yet its vacuum step lies 0.26 ± 0.05 V from that of the stack with no layer, for an unknown cause. So the zero of these shifts is unsure by about that much, and those from the blank were mostly more negative than the measured ones. This layer's mean shift is negative from the blank and positive from the stack with no layer, so the calculation doesn't show which way it moves a threshold.", "threshold_shift_of_all_cells_V": {"mean": -0.195, "standard_error": 0.083, "cells": 126, "mean_from_the_stack_with_no_layer": 0.074}, "r2SCAN": {"vacuum_step_hafnia_less_silica_eV": -1.796, "slab_gap_eV": 2.328, "highest_filled_state_shares": {"Si": 0.01, "O": 0.93, "Hf": 0.03, "Sc": 0.03, "V": 0.0}, "lowest_empty_state_shares": {"Si": 0.01, "O": 0.26, "Hf": 0.02, "Sc": 0.01, "V": 0.7}, "threshold_shift_V": -0.045, "largest_force_left_eV_per_angstrom": 0.104, "dopants": {"Sc": {"effective_coordination_number": 4.58, "oxygen_bond_angstrom": 2.065, "share_of_its_oxygens_on_Si": 0.24, "share_of_its_oxygens_on_Hf": 0.64}, "V": {"effective_coordination_number": 4.05, "oxygen_bond_angstrom": 1.734, "share_of_its_oxygens_on_Si": 0.22, "share_of_its_oxygens_on_Hf": 0.56}}, "Si_O_Si_bridges": 43, "oxygens_on_one_Si": 10, "O_O_bonds": 0}, "structure_from_the_learned_potentials": {"cell_angstrom": [10.5, 10.5, 29.0], "elements": "Si O O O O Si Si O O O Si O Si O O Si Si O Si Si O O O O O O O Si O O Si O O O O O O O Si O Si Si O O Si O Si O O O O Si O O O O Si O O O Si O O Si O O Si O O Si Si Si O O O O Hf O O Hf Hf O O O O O Hf O O O O O Hf O O O Hf O O O O O O Hf O O Hf Hf Hf O O O O O Hf O O Hf Hf Hf O O Hf O O Hf O O O O Hf Hf O O Hf O Hf O Hf Hf O Hf Hf O O O O O O Sc O O O Sc O O O V O Sc Sc Sc V O Sc O", "tags": "1111101001001000110101010100110100111100100110101001001000011110010110111121112112111211121211222122111121221212211111122222212121221122221222221111111111111111111111", "positions_angstrom": [[6.067, 4.95, 12.199], [5.755, 10.391, 12.46], [3.874, 9.109, 16.37], [0.06, 9.459, 11.862], [0.561, 5.94, 15.429], [1.683, 9.349, 5.938], [9.094, 7.03, 9.586], [3.358, 4.165, 8.534], [4.925, 0.256, 5.696], [8.452, 8.302, 10.326], [9.61, 0.079, 6.123], [5.833, 0.377, 8.163], [3.982, 2.948, 11.308], [0.012, 7.313, 8.815], [5.95, 8.423, 5.367], [5.747, 9.278, 8.433], [8.555, 2.019, 10.034], [2.707, 3.811, 11.81], [7.364, 8.308, 6.211], [7.144, 0.744, 12.504], [2.105, 6.207, 7.782], [10.488, 4.184, 12.148], [8.967, 1.576, 5.945], [1.563, 1.074, 12.077], [4.511, 8.769, 7.487], [5.49, 8.608, 9.873], [7.072, 8.589, 7.794], [4.584, 9.181, 5.893], [9.929, 1.27, 10.468], [4.077, 1.864, 12.494], [1.116, 0.447, 8.244], [5.427, 4.778, 13.649], [8.209, 4.13, 6.635], [3.106, 8.949, 5.215], [9.384, 6.15, 10.971], [4.109, 3.444, 16.5], [7.433, 1.26, 10.972], [2.269, 2.063, 14.458], [8.014, 2.541, 6.867], [8.266, 6.064, 8.535], [4.769, 7.426, 10.746], [0.682, 6.831, 7.41], [0.907, 7.991, 6.332], [3.296, 10.246, 13.656], [4.594, 9.409, 13.034], [1.533, 2.036, 8.228], [0.575, 0.26, 11.077], [8.243, 2.182, 8.439], [1.502, 5.303, 10.226], [2.145, 10.183, 7.25], [6.48, 2.259, 6.459], [2.743, 1.248, 13.174], [10.131, 0.107, 7.68], [10.202, 5.732, 6.754], [7.198, 2.079, 13.476], [7.892, 6.78, 6.042], [8.597, 5.654, 6.985], [3.987, 2.076, 7.268], [8.492, 9.428, 5.803], [8.668, 3.586, 10.394], [1.902, 6.359, 14.53], [3.771, 6.502, 9.846], [7.703, 4.804, 12.413], [5.31, 1.259, 6.9], [0.48, 10.253, 5.244], [3.637, 2.135, 9.936], [3.064, 2.584, 8.467], [1.368, 10.345, 9.719], [1.714, 5.909, 12.962], [2.675, 5.5, 9.102], [1.462, 4.825, 11.799], [9.056, 4.648, 11.516], [0.065, 8.714, 16.405], [5.408, 0.038, 18.278], [1.906, 9.208, 21.971], [8.838, 7.982, 17.996], [0.12, 4.063, 18.516], [1.879, 0.022, 17.981], [8.904, 9.208, 21.969], [4.994, 4.882, 15.573], [1.961, 6.669, 19.671], [3.656, 8.881, 23.784], [5.395, 5.166, 18.02], [1.408, 2.696, 17.656], [0.203, 0.082, 20.066], [1.901, 1.235, 21.769], [8.853, 1.501, 19.586], [0.05, 5.312, 20.139], [8.982, 2.913, 18.092], [5.405, 3.956, 21.97], [0.315, 0.355, 15.23], [8.906, 3.96, 21.973], [5.412, 6.541, 19.589], [9.53, 3.089, 14.995], [3.654, 1.189, 23.724], [0.154, 6.441, 23.734], [3.656, 10.32, 22.253], [9.11, 5.496, 17.824], [7.155, 6.44, 23.729], [1.906, 3.959, 21.968], [0.11, 7.807, 19.894], [3.644, 2.497, 19.414], [7.136, 7.843, 19.887], [3.665, 9.233, 18.459], [0.157, 3.63, 23.783], [3.683, 5.31, 20.094], [5.404, 7.735, 23.36], [0.154, 10.322, 22.254], [5.325, 1.384, 19.715], [7.153, 3.63, 23.785], [3.752, 7.789, 19.882], [0.154, 8.883, 23.783], [8.902, 1.236, 21.773], [1.935, 8.073, 18.182], [1.841, 1.412, 19.509], [6.886, 2.564, 19.366], [5.292, 8.629, 14.269], [7.15, 9.318, 18.484], [8.868, 6.678, 19.645], [8.904, 7.736, 23.36], [8.906, 6.487, 21.775], [3.656, 6.439, 23.732], [5.404, 2.484, 23.359], [5.402, 1.235, 21.773], [0.154, 1.189, 23.726], [0.161, 9.225, 18.474], [7.153, 8.881, 23.784], [8.917, 0.011, 18.214], [5.402, 6.483, 21.776], [0.185, 2.597, 19.941], [8.905, 2.484, 23.359], [1.904, 7.737, 23.363], [7.249, 5.296, 19.981], [7.188, 0.123, 20.142], [0.155, 5.074, 22.26], [5.406, 9.206, 21.967], [3.656, 5.073, 22.258], [7.155, 1.188, 23.73], [9.582, 7.007, 16.132], [7.155, 5.071, 22.258], [1.903, 6.487, 21.778], [1.905, 2.484, 23.355], [7.156, 10.322, 22.256], [3.654, 3.63, 23.783], [5.346, 3.833, 11.218], [8.24, 10.185, 13.14], [8.948, 7.897, 14.471], [1.803, 5.27, 18.224], [3.24, 5.77, 15.204], [9.021, 9.925, 15.15], [3.534, 0.054, 20.107], [5.833, 6.417, 11.479], [7.984, 1.129, 15.803], [3.49, 4.101, 18.205], [5.438, 8.02, 18.018], [1.918, 7.966, 14.488], [5.998, 6.721, 15.864], [7.911, 2.597, 15.053], [4.084, 8.326, 11.939], [1.94, 9.477, 15.58], [0.797, 2.2, 15.683], [7.296, 4.135, 18.15], [5.547, 8.332, 15.984], [6.982, 3.772, 16.008], [9.004, 8.45, 12.232], [7.018, 9.194, 16.302]]}, "structure_after_r2SCAN": {"cell_angstrom": [10.5, 10.5, 29.0], "elements": "Si O O O O Si Si O O O Si O Si O O Si Si O Si Si O O O O O O O Si O O Si O O O O O O O Si O Si Si O O Si O Si O O O O Si O O O O Si O O O Si O O Si O O Si O O Si Si Si O O O O Hf O O Hf Hf O O O O O Hf O O O O O Hf O O O Hf O O O O O O Hf O O Hf Hf Hf O O O O O Hf O O Hf Hf Hf O O Hf O O Hf O O O O Hf Hf O O Hf O Hf O Hf Hf O Hf Hf O O O O O O Sc O O O Sc O O O V O Sc Sc Sc V O Sc O", "tags": "1111101001001000110101010100110100111100100110101001001000011110010110111121112112111211121211222122111121221212211111122222212121221122221222221111111111111111111111", "positions_angstrom": [[6.04, 4.95, 12.095], [5.591, 10.354, 12.202], [3.708, 8.98, 16.044], [0.006, 9.511, 11.885], [0.422, 5.88, 15.191], [1.683, 9.349, 5.938], [9.089, 7.033, 9.56], [3.358, 4.165, 8.534], [4.925, 0.256, 5.696], [8.443, 8.324, 10.24], [9.61, 0.079, 6.123], [5.833, 0.377, 8.163], [3.994, 2.949, 11.252], [0.012, 7.313, 8.815], [5.95, 8.423, 5.367], [5.747, 9.278, 8.433], [8.523, 2.008, 10.013], [2.696, 3.801, 11.707], [7.364, 8.308, 6.211], [6.989, 0.675, 12.308], [2.105, 6.207, 7.782], [10.466, 4.182, 12.1], [8.967, 1.576, 5.945], [1.557, 1.136, 11.958], [4.511, 8.769, 7.487], [5.51, 8.594, 9.862], [7.072, 8.589, 7.794], [4.584, 9.181, 5.893], [9.893, 1.286, 10.471], [4.076, 1.925, 12.497], [1.116, 0.447, 8.244], [5.284, 4.76, 13.478], [8.209, 4.13, 6.635], [3.106, 8.949, 5.215], [9.332, 6.156, 10.957], [3.952, 3.29, 16.182], [7.355, 1.187, 10.808], [2.167, 1.927, 14.39], [8.014, 2.541, 6.867], [8.266, 6.064, 8.535], [4.758, 7.403, 10.673], [0.682, 6.831, 7.41], [0.907, 7.991, 6.332], [3.206, 10.21, 13.466], [4.466, 9.369, 12.82], [1.533, 2.036, 8.228], [0.534, 0.267, 11.049], [8.243, 2.182, 8.439], [1.454, 5.299, 10.163], [2.145, 10.183, 7.25], [6.48, 2.259, 6.459], [2.721, 1.245, 13.064], [10.131, 0.107, 7.68], [10.202, 5.732, 6.754], [6.989, 2.038, 13.236], [7.892, 6.78, 6.042], [8.597, 5.654, 6.985], [3.987, 2.076, 7.268], [8.492, 9.428, 5.803], [8.601, 3.567, 10.418], [1.8, 6.356, 14.399], [3.793, 6.461, 9.793], [7.66, 4.802, 12.408], [5.31, 1.259, 6.9], [0.48, 10.253, 5.244], [3.652, 2.092, 9.913], [3.064, 2.584, 8.467], [1.324, 10.311, 9.706], [1.735, 5.887, 12.844], [2.675, 5.5, 9.102], [1.439, 4.799, 11.715], [9.018, 4.651, 11.505], [-0.162, 8.618, 16.089], [5.198, -0.113, 17.93], [1.676, 9.02, 21.591], [8.619, 7.834, 17.669], [-0.108, 3.91, 18.178], [1.679, -0.134, 17.586], [8.675, 9.02, 21.59], [4.84, 4.811, 15.386], [1.745, 6.508, 19.305], [3.427, 8.694, 23.404], [5.181, 5.041, 17.654], [1.212, 2.558, 17.333], [-0.012, -0.082, 19.691], [1.672, 1.047, 21.39], [8.634, 1.336, 19.214], [-0.188, 5.135, 19.782], [8.769, 2.755, 17.736], [5.176, 3.768, 21.59], [0.068, 0.309, 14.987], [8.676, 3.772, 21.593], [5.191, 6.383, 19.231], [9.324, 3.067, 14.672], [3.425, 1.001, 23.344], [-0.076, 6.253, 23.354], [3.427, 10.133, 21.873], [8.89, 5.343, 17.478], [6.926, 6.252, 23.349], [1.677, 3.772, 21.588], [-0.112, 7.629, 19.54], [3.414, 2.331, 19.056], [6.92, 7.671, 19.557], [3.462, 9.069, 18.105], [-0.072, 3.442, 23.403], [3.46, 5.136, 19.716], [5.175, 7.548, 22.98], [-0.075, 10.135, 21.874], [5.1, 1.233, 19.347], [6.924, 3.442, 23.405], [3.535, 7.618, 19.526], [-0.075, 8.696, 23.403], [8.673, 1.048, 21.393], [1.719, 7.922, 17.842], [1.624, 1.249, 19.135], [6.675, 2.394, 19.015], [5.213, 8.55, 13.991], [6.939, 9.16, 18.164], [8.644, 6.511, 19.291], [8.675, 7.548, 22.98], [8.677, 6.299, 21.396], [3.427, 6.252, 23.352], [5.175, 2.296, 22.979], [5.173, 1.047, 21.393], [-0.075, 1.002, 23.346], [-0.047, 9.056, 18.133], [6.924, 8.693, 23.404], [8.707, -0.136, 17.836], [5.173, 6.295, 21.396], [-0.034, 2.428, 19.584], [8.676, 2.297, 22.979], [1.675, 7.549, 22.983], [7.023, 5.121, 19.622], [6.976, -0.037, 19.777], [-0.074, 4.887, 21.88], [5.177, 9.018, 21.588], [3.426, 4.886, 21.878], [6.926, 1.001, 23.35], [9.375, 6.887, 15.824], [6.926, 4.884, 21.878], [1.674, 6.299, 21.399], [1.676, 2.297, 22.976], [6.927, 10.135, 21.876], [3.425, 3.443, 23.403], [5.355, 3.831, 11.092], [8.053, 10.138, 12.998], [8.737, 7.805, 14.208], [1.561, 5.118, 17.872], [3.114, 5.797, 15.143], [8.791, 9.86, 14.996], [3.307, -0.114, 19.733], [5.844, 6.432, 11.417], [7.783, 1.104, 15.558], [3.24, 3.928, 17.844], [5.242, 7.876, 17.695], [1.764, 7.952, 14.302], [5.936, 6.636, 15.579], [7.713, 2.552, 14.781], [3.919, 8.269, 11.774], [1.75, 9.51, 15.319], [0.547, 2.142, 15.379], [7.089, 3.98, 17.825], [5.394, 8.216, 15.692], [6.791, 3.717, 15.734], [8.942, 8.441, 12.136], [6.835, 9.132, 16.023]]}, "run_times": ["melt and quench of 2 cells with the learned potential PET-MAD, 64 runs (166 atoms): 2,687 to 6,491 s each on 4 vCPUs (AMD EPYC, Intel Xeon).", "r²SCAN relaxation, 128 runs (166 atoms): 112 to 1,077 s each on 16 vCPUs (AMD EPYC, Intel Xeon).", "HSE06 single point, 4 runs (166 atoms): 555 to 1,062 s each on 16 vCPUs (AMD EPYC, Intel Xeon)."]}